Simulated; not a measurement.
{"formula": "BaCaSi", "space_group": "P4/nmm", "property": "Bader charges", "method": {"name": "r²SCAN, with Bader's analysis of the density", "program": "our DFT code", "known_error": "In our tests on over 100 crystals, our DFT code's and VASP's mean charges of an element differed by 0.01 e in the median, and by about 0.3 e at most, in perchlorates, where our DFT code's match a calculation with all the electrons."}, "notes": ["A Bader charge is not an oxidation state: in a salt it's usually smaller, and in an alloy it also counts how the atoms share the space.", "Our own script averages the atoms' charges, and gives any maximum of the density on a bond between two like atoms of a non-metal or metalloid to those atoms."], "caution": "The crystal's structure or ground state is in some doubt; see the notes after the results.", "values": {"mean_charges_e": {"Ba": 1.16, "Ca": 1.29, "Si": -2.44}, "mean_basin_volumes_Å3": {"Ba": 33.5, "Ca": 16.0, "Si": 51.8}}, "structure": {"origin_choice": 2, "cell": {"a": 5.058, "c": 7.921}, "sites": [["Ba", "2c", 0.25, 0.25, 0.3632], ["Ca", "2a", 0.75, 0.25, 0], ["Si", "2c", 0.25, 0.25, 0.7825]], "relaxed_in": "r²SCAN", "starting_structure": "a calculated one from the Alexandria database"}, "ground_state": {"method": "r²SCAN", "program": "our DFT code", "energy_above_hull_meV_per_atom": 0, "magnetic_order": "none"}, "notes_on_the_results": {"notes": ["The remaining notes are on the crystal's structure and ground state.", "In r²SCAN, a gap as narrow as this crystal's is often half the real one, or less."]}, "run_times": {"this_property": ["Our DFT code, r²SCAN single point with Bader charges (6 atoms, 192 k-points): 13 s on 4 vCPUs (AMD EPYC)."]}}